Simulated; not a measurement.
{"formula": "Sc4Rh2Pd", "space_group": "R-3m", "property": "surface energy and work function", "of": {"face": "(0 0 0 1)", "termination": "Sc, with Rh at 1.04 Å beneath it as cut"}, "method": {"name": "r²SCAN on a slab", "program": "dft", "known_error": "In our r²SCAN tests, work functions were 0.2 eV too low on average and up to 0.7 (37 faces of 16 crystals), and five elements' mean surface energies within 21% of measurement; compounds' are untested."}, "notes": ["The surface stress is rough: in our test on one face of a metal, it went from 0.8 to 1.9 N/m with the mesh and the thickness.", "The cut breaks 16.8 Sc–Sc (3.14 Å) and 11.2 Sc–Rh (2.76 Å) bonds per nm², for the two new faces together.", "The slab is bare and stoichiometric. A learned potential (PET-OMat) chose its cut and starting positions, from which r²SCAN relaxed it. A reconstruction may have been missed, and no other thickness was tried."], "values": {"surface_energy_J_per_m2": 1.14, "work_function_eV": 2.77, "tensile_surface_stress_averaged_over_directions_N_per_m": 2.0, "outer_atoms_move_out_from_slab_middle_A": {"Sc": -0.05}}, "structure": {"cell": {"a": 4.541, "c": 22.188}, "sites": [["Sc", "6c", 0, 0, 0.1279], ["Sc", "6c", 0, 0, 0.3793], ["Rh", "6c", 0, 0, 0.2522], ["Pd", "3a", 0, 0, 0]], "relaxed_in": "r²SCAN", "starting_structure": "a calculated one from the Alexandria database", "slab": {"atoms": 14, "thickness_A": 14.8, "surface_cell": {"a": 4.54, "b": 4.54, "gamma": 120.0}}}, "ground_state": {"method": "r²SCAN", "program": "dft", "energy_above_hull_meV_per_atom": 36, "magnetic_order": "none"}, "run_times": {"this_property": ["The learned potential PET-OMat, first guess at the structure, which DFT may not use (7 atoms): 8 s on 4 vCPUs (AMD EPYC).", "The learned potential PET-OMat, screening and relaxations of candidate slabs, 3 runs (at most 112 atoms): from 35 s (1 face) to 2.0 min (14 faces) on 16 vCPUs, summing to 3.3 min.", "r²SCAN relaxation in a fixed cell, 4 runs (cell with vacuum, 4 steps): from 10 s (14 atoms, 64 k-points) to 2.6 min (56 atoms, 20 k-points) on 16 vCPUs (Intel Xeon), summing to 4.9 min.", "r²SCAN single point, 4 runs: from 32 s (14 atoms, 144 k-points, cell with vacuum) to 2.5 min (7 atoms, 1,512 k-points) on 4 vCPUs (Intel Xeon), summing to 6.2 min.", "r²SCAN single point, 4 runs: from 45 s (28 atoms, 84 k-points, cell with vacuum) to 72 s (56 atoms, 42 k-points, cell with vacuum) on 16 vCPUs, summing to 4.2 min.", "Together these used 3.7 vCPU-hours.", "These runs were for 4 cuts of its faces together."]}}